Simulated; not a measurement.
{"formula": "BaO2", "space_group": "I4/mmm", "property": "point defect", "of": {"defect": "Ba vacancy"}, "method": {"name": "HSE06 supercell at one k-point, with the atoms held where r²SCAN left them after a search in PBEsol, and corrected for its size", "program": "VASP 6.6.1, with our DFT code for the band gap and the permittivities, and pydefect 0.10.1 for the correction", "known_error": "This sort of defect wasn't checked systematically, but donors' levels deeper than 0.1 eV were 0.3 eV from measured ones on average, and anion vacancies' 0.5 eV."}, "notes": ["Charges from +2 to −2 were calculated, in a supercell of 48 atoms whose images lie 10.3 Å apart. There, at one mean-value k-point, away from Γ, VASP relaxed eight defect structures with PBEsol, and then, with r²SCAN, the best at each charge that the defect held. A relaxation stops, often at its first step in the second functional, once it is predicted to gain under 4 meV more in the first or 8 meV in the second, and that gain is counted. One that runs out of steps may have up to 50 meV left. The size correction (after Kumagai and Oba) uses a static permittivity of 13.0 to 14.5 by axis.", "VASP then ran HSE06 on one of the defect's structures and on the perfect cell, with the atoms held. Those are the states that were stable in r²SCAN or might become so, and the hybrid hasn't tested any other charge. The valence-band top is the perfect cell's highest level, moved by r²SCAN's step from its k-point to the true top, and the gap of 3.8 eV is HSE06's by our DFT code.", "The remaining notes are on the crystal's structure and ground state.", "The gap in r²SCAN is typically 20 to 30% too narrow, by our tests."], "caution": "Some of these results are doubtful; see the notes after them.", "structure": {"cell": {"a": 3.81, "c": 6.858}, "sites": [["Ba", "2a", 0, 0, 0], ["O", "4e", 0, 0, 0.3921]], "relaxed_in": "r²SCAN", "starting_structure": "a measured one from the Crystallography Open Database"}, "values": {"host_band_gap_eV": 3.82, "stable_charges": null, "transition_levels": [{"charges": "0/-1", "above_valence_band_eV": null, "below_conduction_band_eV": null}, {"charges": "-1/-2", "above_valence_band_eV": null, "below_conduction_band_eV": null}]}, "ground_state": {"method": "r²SCAN", "program": "our DFT code", "energy_above_hull_meV_per_atom": 0, "magnetic_order": "none"}, "notes_on_the_results": {"notes": ["As the Fermi level rises through the gap, the defect's charge seems to go from 0 to −1, then −2. (0/−1) isn't settled: at a charge of 0, a further hole may well be held like the one before it, but this method can't show by how much. (−1/−2) isn't settled: at a charge of −1, its hole might trap itself in so polar a crystal, and no distortion that would trap it was calculated. It isn't known whether the defect can turn positive.", "Counting from the valence-band top, the study from r²SCAN's energies, in the same gap, has (0/−1) not settled; (−1/−2) not settled. Not all of that study's levels are settled.", "At a charge of −2, its 10 nearest O (at first 2.69 to 2.79 Å away) move about 0.1 Å outwards.", "The study in r²SCAN has these doubts, which the hybrid hasn't tested. Two or more of the vacancy's holes can bond the anions around it in many ways, and the search began from few of those. In our tests on cations' vacancies a wider one lowered some states by over 1 eV, and changed the stable charges of 25 of 38, mostly by adding a positive one low in the gap. So at the charges that hold that many holes the energy may be too high, and a stable charge or a level may be missing or wrong.", "HSE06 often makes so wide a gap too narrow, by a few tenths of an eV or, in the widest, by over 2 eV, so levels may lie further from one edge or both than is given, and one just inside the true gap may be missed.", "The remaining notes are on the crystal's structure and ground state.", "Learned potentials relaxed some other structures of this formula and put them higher, and DFT didn't calculate them, so one may still be lower."]}, "run_times": {"this_property": ["Our DFT code, r²SCAN single point (3 atoms, 200 k-points): 3 s on 4 vCPUs (Intel Xeon).", "Our DFT code, HSE06 single point with band energies (3 atoms, 6×6×6 k-mesh, bands at 1 k-point): 5 s on 16 vCPUs (AMD EPYC).", "Our DFT code, r²SCAN single point with band energies (3 atoms, 432 k-points, bands at 4 k-points): 2 s on 4 vCPUs (AMD EPYC).", "Our DFT code, r²SCAN DFPT Γ-point phonons, permittivity and Born charges with their ground state (3 atoms, 7×7×7 k-mesh, 7×7×7 k-mesh for the density and further k-points of its own for the field's response): 7 s on 4 vCPUs (AMD EPYC).", "pydefect, finite-size charge corrections, 8 runs: 2 to 3 s each on 4 vCPUs (AMD EPYC), summing to 17 s.", "Its runs, timed or not, include those on the perfect crystal, and the semilocal search for the defect's structures."]}}